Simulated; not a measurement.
{"formula": "Mg4Te3S", "space_group": "Pmn2_1", "property": "spontaneous polarisation and its reversal", "method": {"name": "r²SCAN+rVV10, by the Berry phase along a path from a relaxed non-polar structure, at 0 K", "program": "The DFT code, with our own scripts for that structure, the path, the branch and the barrier", "known_error": "In our tests on 22 ferroelectric phases, the polarisation at 0 K was typically 28% from the one measured at finite temperature and usually too high, by half or more in all five with barriers under 5 meV per atom. At worst it was 6.6 times the measured one in SrBi₂Ta₂O₉ and 3.5 times in Sn₂P₂S₆, or 1.9 and 2.3 times other published values, which we took up only after seeing those misses. No measurement tests the barrier or the field."}, "notes": ["The polarisation is the change from the reference, a non-polar structure halfway to the reversed crystal, on the one branch that the Berry phase follows over 7 points of a path from there to the crystal, which are interpolated and not relaxed. It is the charge that this route carries, and one that moves other atoms, or turns whole molecules, can give another size or the opposite sign.", "The reference was relaxed with its symmetry held, and is given with its own axes, origin and order of sites.", "The shifts of the crystal's sites run from the reference to the crystal, and are measured from the mean of the S atoms.", "The reference is the top of the path. Another route could be easier.", "The ideal field comes from the path's steepest slope of the energy against the polarisation, with the whole crystal turning over at once. Real crystals switch at far lower fields, by moving the walls between domains, if they don't break down first.", "Of five far references that were found, DFT was given only the two that a learned potential, PET-OMat, chose after relaxing each itself. No value here is the potential's.", "Beside a near reference, a far one is taken for the top of the polar well only where a firm path with a low barrier leads to it.", "The values leave out spin–orbit coupling.", "The remaining notes are on the crystal's structure and ground state.", "The gap in r²SCAN+rVV10 is typically 20 to 30% too narrow, by our tests.", "With spin–orbit coupling a gap in r²SCAN+rVV10 is usually too narrow, so it needn't be nearer the real one than the gap without."], "caution": "Some of these results are doubtful; see the notes after them.", "values": {"spontaneous_polarisation_μC_per_cm2": 46.2, "switching_barrier_upper_bound_meV_per_atom": 86.2, "polar_well_depth_upper_bound_meV_per_atom": 86.2, "ideal_switching_field_upper_bound_MV_per_cm": 23.5, "its_components_along_the_axes_μC_per_cm2": {"c": -46.2}, "quanta_between_branches_μC_per_cm2": {"c": 23.7}, "shifts_along_the_polarisation_Å": {"Mg1": 0.8, "Mg2": 1.12, "Mg3": 0.79, "Te1": 0.0, "Te2": -0.01, "S": 0.0}, "reference_band_gap_eV": 1.66, "reference_energy_above_the_crystal_meV_per_atom": 86.2, "reference_structure": {"space_group": "Pmmn", "origin_choice": 2, "cell": {"a": 6, "b": 9.371, "c": 8.167}, "sites": [["Mg", "2a", 0.25, 0.25, 0.1769], ["Mg", "2b", 0.25, 0.75, 0.1271], ["Mg", "4e", 0.25, 0.5199, 0.6809], ["Te", "2a", 0.25, 0.25, 0.842], ["Te", "4e", 0.25, 0.5073, 0.3335], ["S", "2b", 0.25, 0.75, 0.8261]]}}, "structure": {"cell": {"a": 8.837, "b": 7.648, "c": 7.172}, "sites": [["Mg", "2a", 0, 0.1335, 0], ["Mg", "2a", 0, 0.8259, 0.4546], ["Mg", "4b", 0.2308, 0.6783, 0.0009], ["Te", "2a", 0, 0.1581, 0.6114], ["Te", "4b", 0.2481, 0.3301, 0.1127], ["S", "2a", 0, 0.8285, 0.1112]], "relaxed_in": "r²SCAN+rVV10", "starting_structure": "a calculated one from the Alexandria database"}, "ground_state": {"method": "r²SCAN+rVV10", "program": "dft", "energy_above_hull_meV_per_atom": 28, "magnetic_order": "none"}, "notes_on_the_results": {"notes": ["The path has a gap at every point that was calculated.", "The search went on to far references, which take a large shear, or a shift of over 1.2 Å for some atom or 0.56 Å as a root mean square. Their paths' values are printed only for comparison, since a real crystal may well not switch by so long a route.", "A far one, in space group I4/mmm, lies 61.3 meV per atom above the crystal. Its unrelaxed path's barrier is 145 meV per atom, and it carries 46.2 μC/cm².", "A far one, in space group Pmna, lies 330 meV per atom above the crystal. It gives no polarisation, since it has no gap, or one under 0.15 eV, in r²SCAN+rVV10 (whose gaps are usually too narrow).", "The remaining notes are on the crystal's structure and ground state.", "Learned potentials relaxed some other structures of this formula and put them higher, and DFT didn't calculate them, so one may still be lower."]}, "run_times": {"this_property": ["r²SCAN+rVV10 relaxation, 8 runs (16 atoms): from 6 s (100 k-points, 2 steps) to 20 s (24 k-points, 15 steps) on 16 vCPUs (AMD EPYC), summing to 1.7 min.", "r²SCAN+rVV10 single point, 2 runs (16 atoms): 9 s (90 k-points) and 13 s (200 k-points) on 16 vCPUs (AMD EPYC).", "r²SCAN+rVV10 single point (8 atoms, 200 k-points): 10 s on 4 vCPUs (AMD EPYC).", "r²SCAN+rVV10 single point with band energies (16 atoms, 24 k-points, bands at 57 k-points): 9 s on 16 vCPUs (AMD EPYC).", "r²SCAN+rVV10 single point with band energies, 3 runs: from 8 s (16 atoms, 24 k-points, bands at 4 k-points) to 11 s (8 atoms, 48 k-points, bands at 77 k-points) on 4 vCPUs (AMD EPYC), summing to 28 s.", "r²SCAN+rVV10 single point with Berry-phase polarisation, 16 runs (16 atoms): from 51 s to 97 s (both of those: 75 k-points) on 4 vCPUs (AMD EPYC), summing to 21 min.", "r²SCAN+rVV10 single point with Berry-phase polarisation, 2 runs (16 atoms, 80 k-points): 54 to 59 s each on 16 vCPUs (AMD EPYC).", "The learned potential PET-OMat, screening of polarisation-switching paths (16 atoms, 5 paths): 35 s on 4 vCPUs (AMD EPYC).", "Together these used 2.6 vCPU-hours."]}}